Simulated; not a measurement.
{"formula": "Ag3CoF6", "space_group": "P2_1/c", "property": "altermagnetism and spin splitting", "method": {"name": "r²SCAN+U (U = 2.3 eV on Co)", "program": "dft", "known_error": "Its classing of a given order agreed with a second analysis for all 137 antiferromagnets in our tests, and r²SCAN overstated the largest splitting by 40% in the one metal that we set against photoemission (Yang et al., arXiv:2405.12575)."}, "notes": ["These values belong to the calculated collinear order, which may well not be the real one, and another order would have others.", "In the calculated order, spins are opposed in all of the Co–Co pairs at 5.56 Å and in none at 5.74 Å. The real crystal's pattern can be another.", "A mean splitting is over a k-mesh with points where symmetry allows no splitting, which in our tests made it typically 5% too low, and can hide most of a small one.", "The remaining notes are on the crystal's structure and ground state.", "In our tests on five chlorides and bromides, the gap in r²SCAN with a U was up to 1.5 eV too narrow. We have tested no fluoride, whose gap may be several eV too narrow.", "r²SCAN+U can choose the wrong magnetic order, or give one to a crystal that really has none."], "caution": "Some of these results are doubtful; see the notes after them.", "values": {"is_altermagnet": true, "largest_spin_moment_within_a_sphere_μB": 3.08, "wave_type": "d", "mean_splitting_in_the_top_1_eV_of_filled_states_eV": 0.011, "mean_splitting_in_the_bottom_1_eV_of_empty_states_eV": 0.01, "largest_splitting_in_those_filled_states_eV": 0.078, "is_clearly_below_other_sorts_of_order": false, "best_other_order_less_best_altermagnet_meV_per_magnetic_atom": 0.4}, "structure": {"cell": {"a": 5.738, "b": 6.019, "c": 9.351, "beta": 122.15}, "sites": [["Ag", "2a", 0, 0, 0], ["Ag", "4e", 0.2105, 0.0744, 0.7453], ["Co", "2d", 0.5, 0, 0.5], ["F", "4e", 0.1661, 0.1605, 0.4464], ["F", "4e", 0.2959, 0.7355, 0.436], ["F", "4e", 0.4027, 0.0499, 0.2685]], "relaxed_in": "r²SCAN+U (U = 2.3 eV on Co)", "starting_structure": "a calculated one from the Alexandria database"}, "ground_state": {"method": "r²SCAN+U", "program": "dft", "energy_above_hull_meV_per_atom": 0, "magnetic_order": "antiferromagnetic"}, "notes_on_the_results": {"notes": ["It is an altermagnet, of d-wave type. No translation or inversion takes one spin's atoms to the other's, but a twofold screw rotation does. So the two spins' bands are split, with a sign that changes across two surfaces through Γ. Of the orders that were searched, the best that isn't an altermagnet lies within 0.5 meV per Co of it, which is too close to rank. That compares the best order of each sort on the structure and k-points of the search's rougher runs, and so leaves out what each gains by relaxing. An order that alternates from cell to cell is no altermagnet. For each of the 7 distinct ways to double the cell, the one that is most like this order was also run, with no atom moved from this order's own relaxed structure. The lowest of those, which alternates across the (110) planes, lies within 0.5 meV per Co of it, which is too close to rank. The energy that is given for the best other order counts the lowest of the doubled cells too.", "The splittings leave out spin–orbit coupling, and are between each band and the same band of the other spin at its k-point. The largest splitting found in the top 1 eV of the filled states is 0.078 eV, between −0.17 and −0.09 eV from the valence top, at a point near k = (0.3, 0.3, 0.08). Bands are paired in order of energy, which understates a splitting where they cross. Here k is in the reciprocal axes of the conventional cell."]}, "run_times": {"this_property": ["r²SCAN+U single point, 8 runs (spin-polarised): from 27 s (20 atoms, 96 k-points) to 2.8 min (40 atoms, 48 k-points) on 16 vCPUs, summing to 11 min."]}}